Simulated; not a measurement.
{"series": "on α-cristobalite SiO₂(101) with 4.9 single silanols per nm²: first MMe₃ binds at O–H and loses Me as CH₄; and in this step glycol replaces the grafted group's Me with OCH₂CH₂OH, releasing CH₄", "what_changes": "the central atom M", "about": "These values are gathered from the members' own records, and the series may have further members that aren't given here. A pair of members is compared in the methods that have both. The methods disagree on it if two put it in opposite orders, each by more than any stated margin, and it's otherwise too close to tell if one is within that margin. Signs are counted likewise. A percentage is null where the mean size is within the margin. Agreement between methods doesn't show that they're right.", "quantities": [{"quantity": "the barrier from the lowest earlier minimum on the surface to the saddle, in eV", "methods_and_checks": ["Plane-wave PAW DFT on slabs in VASP 6.6.1, with no zero-point terms. A learned potential proposed the structures, r²SCAN+rVV10 converged them, and any other method is a single point on those. This sort of step missed our check against measurements. Against 4 measured apparent activation energies, of silanes with silica's OH and of water with Al–CH₃, with zero-point terms added, r²SCAN+rVV10 was off by 0.27 eV on average (31% of their mean size), and too low in 2. On the same structures the error was 0.26 eV (30%) in HSE06-D3(BJ), 0.28 eV (33%) in rev-vdW-DF2, 0.48 eV (56%) in RPBE. Of 5 differences over 0.3 eV between those cases, r²SCAN+rVV10 had the right sign in 3, and was off by 0.45 eV (55%) on average. One reference was measured in supercritical CO₂, and one is our slope through two measured rates. No barrier of a metal precursor, or on a nitride, was checked. As a rough test of energies, one molecule's ligand exchanges in r²SCAN+rVV10 released this share of a whole cycle's measured heat, which includes the film's condensation: 72% for Al₂O₃. These checks, and any counts of repeated searches, are from calculations in our DFT code, another code. On our DFT code's structures for 81 cases, VASP's barriers and energies differed from that code's by a mean 0.016 eV in r²SCAN+rVV10 (1.4% of their mean size), by 0.009 eV or less in HSE06-D3(BJ) and RPBE (under 1%), and by 0.031 eV in rev-vdW-DF2 (3%). In the 38 quickest of 64 cases that were repeated whole, r²SCAN+rVV10's values differed by a median 0.013 eV (1%). But three of those searches ended with another path or site, and had values up to fourfold, or 1.5 eV, apart. RPBE has no dispersion term, so can put a state that dispersion binds, as it does a large adsorbed molecule, far too high. The methods' agreement is therefore also counted without it. A value “on a cluster” is a hybrid's on the slab, corrected to the named method on a cluster that is cut from it, and so isn't independent of that hybrid's."], "members": [{"member": "Al", "r²SCAN+rVV10": 0.68, "HSE06-D3(BJ)": 0.8, "rev-vdW-DF2": 0.7, "RPBE": 0.96, "ωB97M-V on a cluster": 0.9}, {"member": "Ga", "r²SCAN+rVV10": 1.26, "CCSD(T) on a cluster": 1.55, "HSE06-D3(BJ)": 1.38, "rev-vdW-DF2": 1.27, "RPBE": 1.37, "ωB97M-V on a cluster": 1.52}, {"member": "In", "r²SCAN+rVV10": 1.07, "HSE06-D3(BJ)": 1.23, "rev-vdW-DF2": 1.15, "RPBE": 1.36, "ωB97M-V on a cluster": 1.28}], "agreement": {"margin": 0.03, "all methods but RPBE and ωB97M-V on a cluster and CCSD(T) on a cluster": {"on_each_member's_sign": {"agree": 3, "disagree": 0}, "on_each_pair's_order": {"agree": 3, "disagree": 0}}, "all methods": {"on_each_member's_sign": {"agree": 3, "disagree": 0}, "on_each_pair's_order": {"agree": 2, "disagree": 0, "too_close_to_tell": 1}}, "HSE06-D3(BJ) against r²SCAN+rVV10": {"on_each_member's_sign": {"agree": 3, "disagree": 0}, "on_each_pair's_order": {"agree": 3, "disagree": 0}, "mean_difference": 0.133, "mean_absolute_difference_as_percent_of_the_mean_size": 13.3, "mean_absolute_difference_in_changes_between_members_as_percent_of_their_mean_size": 6.9}, "rev-vdW-DF2 against r²SCAN+rVV10": {"on_each_member's_sign": {"agree": 3, "disagree": 0}, "on_each_pair's_order": {"agree": 3, "disagree": 0}, "mean_difference": 0.0367, "mean_absolute_difference_as_percent_of_the_mean_size": 3.7, "mean_absolute_difference_in_changes_between_members_as_percent_of_their_mean_size": 12.1}, "RPBE against r²SCAN+rVV10": {"on_each_member's_sign": {"agree": 3, "disagree": 0}, "on_each_pair's_order": {"agree": 2, "disagree": 0, "too_close_to_tell": 1}, "mean_difference": 0.227, "mean_absolute_difference_as_percent_of_the_mean_size": 22.6, "mean_absolute_difference_in_changes_between_members_as_percent_of_their_mean_size": 31.0}, "ωB97M-V on a cluster against r²SCAN+rVV10": {"on_each_member's_sign": {"agree": 3, "disagree": 0}, "on_each_pair's_order": {"agree": 3, "disagree": 0}, "mean_difference": 0.23, "mean_absolute_difference_as_percent_of_the_mean_size": 22.9, "mean_absolute_difference_in_changes_between_members_as_percent_of_their_mean_size": 8.6}}}, {"quantity": "the largest rise on the whole way from the reactants to the products, any desorption included, in eV", "methods_and_checks": ["Plane-wave PAW DFT on slabs in VASP 6.6.1, with no zero-point terms. A learned potential proposed the structures, r²SCAN+rVV10 converged them, and any other method is a single point on those. This sort of step missed our check against measurements. Against 4 measured apparent activation energies, of silanes with silica's OH and of water with Al–CH₃, with zero-point terms added, r²SCAN+rVV10 was off by 0.27 eV on average (31% of their mean size), and too low in 2. On the same structures the error was 0.26 eV (30%) in HSE06-D3(BJ), 0.28 eV (33%) in rev-vdW-DF2, 0.48 eV (56%) in RPBE. Of 5 differences over 0.3 eV between those cases, r²SCAN+rVV10 had the right sign in 3, and was off by 0.45 eV (55%) on average. One reference was measured in supercritical CO₂, and one is our slope through two measured rates. No barrier of a metal precursor, or on a nitride, was checked. As a rough test of energies, one molecule's ligand exchanges in r²SCAN+rVV10 released this share of a whole cycle's measured heat, which includes the film's condensation: 72% for Al₂O₃. These checks, and any counts of repeated searches, are from calculations in our DFT code, another code. On our DFT code's structures for 81 cases, VASP's barriers and energies differed from that code's by a mean 0.016 eV in r²SCAN+rVV10 (1.4% of their mean size), by 0.009 eV or less in HSE06-D3(BJ) and RPBE (under 1%), and by 0.031 eV in rev-vdW-DF2 (3%). In the 38 quickest of 64 cases that were repeated whole, r²SCAN+rVV10's values differed by a median 0.013 eV (1%). But three of those searches ended with another path or site, and had values up to fourfold, or 1.5 eV, apart. RPBE has no dispersion term, so can put a state that dispersion binds, as it does a large adsorbed molecule, far too high. The methods' agreement is therefore also counted without it. A value “on a cluster” is a hybrid's on the slab, corrected to the named method on a cluster that is cut from it, and so isn't independent of that hybrid's."], "members": [{"member": "Al", "r²SCAN+rVV10": 0.68, "HSE06-D3(BJ)": 0.8, "rev-vdW-DF2": 0.7, "RPBE": 0.96, "ωB97M-V on a cluster": 0.9}, {"member": "Ga", "r²SCAN+rVV10": 1.26, "CCSD(T) on a cluster": 1.55, "HSE06-D3(BJ)": 1.38, "rev-vdW-DF2": 1.27, "RPBE": 1.37, "ωB97M-V on a cluster": 1.52}, {"member": "In", "r²SCAN+rVV10": 1.07, "HSE06-D3(BJ)": 1.23, "rev-vdW-DF2": 1.15, "RPBE": 1.36, "ωB97M-V on a cluster": 1.28}], "agreement": {"margin": 0.03, "all methods but RPBE and ωB97M-V on a cluster and CCSD(T) on a cluster": {"on_each_member's_sign": {"agree": 3, "disagree": 0}, "on_each_pair's_order": {"agree": 3, "disagree": 0}}, "all methods": {"on_each_member's_sign": {"agree": 3, "disagree": 0}, "on_each_pair's_order": {"agree": 2, "disagree": 0, "too_close_to_tell": 1}}, "HSE06-D3(BJ) against r²SCAN+rVV10": {"on_each_member's_sign": {"agree": 3, "disagree": 0}, "on_each_pair's_order": {"agree": 3, "disagree": 0}, "mean_difference": 0.133, "mean_absolute_difference_as_percent_of_the_mean_size": 13.3, "mean_absolute_difference_in_changes_between_members_as_percent_of_their_mean_size": 6.9}, "rev-vdW-DF2 against r²SCAN+rVV10": {"on_each_member's_sign": {"agree": 3, "disagree": 0}, "on_each_pair's_order": {"agree": 3, "disagree": 0}, "mean_difference": 0.0367, "mean_absolute_difference_as_percent_of_the_mean_size": 3.7, "mean_absolute_difference_in_changes_between_members_as_percent_of_their_mean_size": 12.1}, "RPBE against r²SCAN+rVV10": {"on_each_member's_sign": {"agree": 3, "disagree": 0}, "on_each_pair's_order": {"agree": 2, "disagree": 0, "too_close_to_tell": 1}, "mean_difference": 0.227, "mean_absolute_difference_as_percent_of_the_mean_size": 22.6, "mean_absolute_difference_in_changes_between_members_as_percent_of_their_mean_size": 31.0}, "ωB97M-V on a cluster against r²SCAN+rVV10": {"on_each_member's_sign": {"agree": 3, "disagree": 0}, "on_each_pair's_order": {"agree": 3, "disagree": 0}, "mean_difference": 0.23, "mean_absolute_difference_as_percent_of_the_mean_size": 22.9, "mean_absolute_difference_in_changes_between_members_as_percent_of_their_mean_size": 8.6}}}, {"quantity": "the saddle's energy from the gas, in eV", "methods_and_checks": ["Plane-wave PAW DFT on slabs in VASP 6.6.1, with no zero-point terms. A learned potential proposed the structures, r²SCAN+rVV10 converged them, and any other method is a single point on those. This sort of step missed our check against measurements. Against 4 measured apparent activation energies, of silanes with silica's OH and of water with Al–CH₃, with zero-point terms added, r²SCAN+rVV10 was off by 0.27 eV on average (31% of their mean size), and too low in 2. On the same structures the error was 0.26 eV (30%) in HSE06-D3(BJ), 0.28 eV (33%) in rev-vdW-DF2, 0.48 eV (56%) in RPBE. Of 5 differences over 0.3 eV between those cases, r²SCAN+rVV10 had the right sign in 3, and was off by 0.45 eV (55%) on average. One reference was measured in supercritical CO₂, and one is our slope through two measured rates. No barrier of a metal precursor, or on a nitride, was checked. As a rough test of energies, one molecule's ligand exchanges in r²SCAN+rVV10 released this share of a whole cycle's measured heat, which includes the film's condensation: 72% for Al₂O₃. These checks, and any counts of repeated searches, are from calculations in our DFT code, another code. On our DFT code's structures for 81 cases, VASP's barriers and energies differed from that code's by a mean 0.016 eV in r²SCAN+rVV10 (1.4% of their mean size), by 0.009 eV or less in HSE06-D3(BJ) and RPBE (under 1%), and by 0.031 eV in rev-vdW-DF2 (3%). In the 38 quickest of 64 cases that were repeated whole, r²SCAN+rVV10's values differed by a median 0.013 eV (1%). But three of those searches ended with another path or site, and had values up to fourfold, or 1.5 eV, apart. RPBE has no dispersion term, so can put a state that dispersion binds, as it does a large adsorbed molecule, far too high. The methods' agreement is therefore also counted without it. A value “on a cluster” is a hybrid's on the slab, corrected to the named method on a cluster that is cut from it, and so isn't independent of that hybrid's."], "members": [{"member": "Al", "r²SCAN+rVV10": -0.62, "HSE06-D3(BJ)": -0.44, "rev-vdW-DF2": -0.54, "RPBE": 0.3, "ωB97M-V on a cluster": -0.31}, {"member": "Ga", "r²SCAN+rVV10": -0.02, "CCSD(T) on a cluster": 0.32, "HSE06-D3(BJ)": 0.15, "rev-vdW-DF2": 0.08, "RPBE": 0.78, "ωB97M-V on a cluster": 0.32}, {"member": "In", "r²SCAN+rVV10": -0.13, "HSE06-D3(BJ)": 0.09, "rev-vdW-DF2": 0.03, "RPBE": 0.82, "ωB97M-V on a cluster": 0.16}], "agreement": {"margin": 0.03, "all methods but RPBE and ωB97M-V on a cluster and CCSD(T) on a cluster": {"on_each_member's_sign": {"agree": 1, "disagree": 1, "too_close_to_tell": 1}, "on_each_pair's_order": {"agree": 3, "disagree": 0}}, "all methods": {"on_each_member's_sign": {"agree": 0, "disagree": 2, "too_close_to_tell": 1}, "on_each_pair's_order": {"agree": 2, "disagree": 1}}, "HSE06-D3(BJ) against r²SCAN+rVV10": {"on_each_member's_sign": {"agree": 1, "disagree": 1, "too_close_to_tell": 1}, "on_each_pair's_order": {"agree": 3, "disagree": 0}, "mean_difference": 0.19, "mean_absolute_difference_as_percent_of_the_mean_size": 74.0, "mean_absolute_difference_in_changes_between_members_as_percent_of_their_mean_size": 8.3}, "rev-vdW-DF2 against r²SCAN+rVV10": {"on_each_member's_sign": {"agree": 1, "disagree": 0, "too_close_to_tell": 2}, "on_each_pair's_order": {"agree": 3, "disagree": 0}, "mean_difference": 0.113, "mean_absolute_difference_as_percent_of_the_mean_size": 44.2, "mean_absolute_difference_in_changes_between_members_as_percent_of_their_mean_size": 13.3}, "RPBE against r²SCAN+rVV10": {"on_each_member's_sign": {"agree": 0, "disagree": 2, "too_close_to_tell": 1}, "on_each_pair's_order": {"agree": 2, "disagree": 1}, "mean_difference": 0.89, "mean_absolute_difference_as_percent_of_the_mean_size": 346.8, "mean_absolute_difference_in_changes_between_members_as_percent_of_their_mean_size": 25.0}, "ωB97M-V on a cluster against r²SCAN+rVV10": {"on_each_member's_sign": {"agree": 1, "disagree": 1, "too_close_to_tell": 1}, "on_each_pair's_order": {"agree": 3, "disagree": 0}, "mean_difference": 0.313, "mean_absolute_difference_as_percent_of_the_mean_size": 122.1, "mean_absolute_difference_in_changes_between_members_as_percent_of_their_mean_size": 8.3}}}, {"quantity": "the adsorption energy, in eV", "methods_and_checks": ["Plane-wave PAW DFT on slabs in VASP 6.6.1, with no zero-point terms. A learned potential proposed the structures, r²SCAN+rVV10 converged them, and any other method is a single point on those. This sort of step missed our check against measurements. Against 4 measured apparent activation energies, of silanes with silica's OH and of water with Al–CH₃, with zero-point terms added, r²SCAN+rVV10 was off by 0.27 eV on average (31% of their mean size), and too low in 2. On the same structures the error was 0.26 eV (30%) in HSE06-D3(BJ), 0.28 eV (33%) in rev-vdW-DF2, 0.48 eV (56%) in RPBE. Of 5 differences over 0.3 eV between those cases, r²SCAN+rVV10 had the right sign in 3, and was off by 0.45 eV (55%) on average. One reference was measured in supercritical CO₂, and one is our slope through two measured rates. No barrier of a metal precursor, or on a nitride, was checked. As a rough test of energies, one molecule's ligand exchanges in r²SCAN+rVV10 released this share of a whole cycle's measured heat, which includes the film's condensation: 72% for Al₂O₃. These checks, and any counts of repeated searches, are from calculations in our DFT code, another code. On our DFT code's structures for 81 cases, VASP's barriers and energies differed from that code's by a mean 0.016 eV in r²SCAN+rVV10 (1.4% of their mean size), by 0.009 eV or less in HSE06-D3(BJ) and RPBE (under 1%), and by 0.031 eV in rev-vdW-DF2 (3%). In the 38 quickest of 64 cases that were repeated whole, r²SCAN+rVV10's values differed by a median 0.013 eV (1%). But three of those searches ended with another path or site, and had values up to fourfold, or 1.5 eV, apart. RPBE has no dispersion term, so can put a state that dispersion binds, as it does a large adsorbed molecule, far too high. The methods' agreement is therefore also counted without it. A value “on a cluster” is a hybrid's on the slab, corrected to the named method on a cluster that is cut from it, and so isn't independent of that hybrid's."], "members": [{"member": "Al", "note": "In its adsorbed state a bond of the surface's own has already changed.", "r²SCAN+rVV10": -1.3, "HSE06-D3(BJ)": -1.24, "rev-vdW-DF2": -1.24, "RPBE": -0.66, "ωB97M-V on a cluster": -1.2}, {"member": "Ga", "note": "In its adsorbed state a bond of the surface's own has already changed.", "r²SCAN+rVV10": -1.28, "CCSD(T) on a cluster": -1.23, "HSE06-D3(BJ)": -1.23, "rev-vdW-DF2": -1.19, "RPBE": -0.59, "ωB97M-V on a cluster": -1.2}, {"member": "In", "note": "In its adsorbed state a bond of the surface's own has already changed.", "r²SCAN+rVV10": -1.2, "HSE06-D3(BJ)": -1.14, "rev-vdW-DF2": -1.11, "RPBE": -0.54, "ωB97M-V on a cluster": -1.12}], "agreement": {"margin": 0.03, "all methods but RPBE and ωB97M-V on a cluster and CCSD(T) on a cluster": {"on_each_member's_sign": {"agree": 3, "disagree": 0}, "on_each_pair's_order": {"agree": 2, "disagree": 0, "too_close_to_tell": 1}}, "all methods": {"on_each_member's_sign": {"agree": 3, "disagree": 0}, "on_each_pair's_order": {"agree": 2, "disagree": 0, "too_close_to_tell": 1}}, "HSE06-D3(BJ) against r²SCAN+rVV10": {"on_each_member's_sign": {"agree": 3, "disagree": 0}, "on_each_pair's_order": {"agree": 2, "disagree": 0, "too_close_to_tell": 1}, "mean_difference": 0.0567, "mean_absolute_difference_as_percent_of_the_mean_size": 4.5, "mean_absolute_difference_in_changes_between_members_as_percent_of_their_mean_size": 10.0}, "rev-vdW-DF2 against r²SCAN+rVV10": {"on_each_member's_sign": {"agree": 3, "disagree": 0}, "on_each_pair's_order": {"agree": 2, "disagree": 0, "too_close_to_tell": 1}, "mean_difference": 0.08, "mean_absolute_difference_as_percent_of_the_mean_size": 6.3, "mean_absolute_difference_in_changes_between_members_as_percent_of_their_mean_size": 30.0}, "RPBE against r²SCAN+rVV10": {"on_each_member's_sign": {"agree": 3, "disagree": 0}, "on_each_pair's_order": {"agree": 2, "disagree": 0, "too_close_to_tell": 1}, "mean_difference": 0.663, "mean_absolute_difference_as_percent_of_the_mean_size": 52.6, "mean_absolute_difference_in_changes_between_members_as_percent_of_their_mean_size": 50.0}, "ωB97M-V on a cluster against r²SCAN+rVV10": {"on_each_member's_sign": {"agree": 3, "disagree": 0}, "on_each_pair's_order": {"agree": 2, "disagree": 0, "too_close_to_tell": 1}, "mean_difference": 0.0867, "mean_absolute_difference_as_percent_of_the_mean_size": 6.9, "mean_absolute_difference_in_changes_between_members_as_percent_of_their_mean_size": 20.0}}}, {"quantity": "the reaction energy, in eV", "methods_and_checks": ["Plane-wave PAW DFT on slabs in VASP 6.6.1, with no zero-point terms. A learned potential proposed the structures, r²SCAN+rVV10 converged them, and any other method is a single point on those. This sort of step missed our check against measurements. Against 4 measured apparent activation energies, of silanes with silica's OH and of water with Al–CH₃, with zero-point terms added, r²SCAN+rVV10 was off by 0.27 eV on average (31% of their mean size), and too low in 2. On the same structures the error was 0.26 eV (30%) in HSE06-D3(BJ), 0.28 eV (33%) in rev-vdW-DF2, 0.48 eV (56%) in RPBE. Of 5 differences over 0.3 eV between those cases, r²SCAN+rVV10 had the right sign in 3, and was off by 0.45 eV (55%) on average. One reference was measured in supercritical CO₂, and one is our slope through two measured rates. No barrier of a metal precursor, or on a nitride, was checked. As a rough test of energies, one molecule's ligand exchanges in r²SCAN+rVV10 released this share of a whole cycle's measured heat, which includes the film's condensation: 72% for Al₂O₃. These checks, and any counts of repeated searches, are from calculations in our DFT code, another code. On our DFT code's structures for 81 cases, VASP's barriers and energies differed from that code's by a mean 0.016 eV in r²SCAN+rVV10 (1.4% of their mean size), by 0.009 eV or less in HSE06-D3(BJ) and RPBE (under 1%), and by 0.031 eV in rev-vdW-DF2 (3%). In the 38 quickest of 64 cases that were repeated whole, r²SCAN+rVV10's values differed by a median 0.013 eV (1%). But three of those searches ended with another path or site, and had values up to fourfold, or 1.5 eV, apart. RPBE has no dispersion term, so can put a state that dispersion binds, as it does a large adsorbed molecule, far too high. The methods' agreement is therefore also counted without it. A value “on a cluster” is a hybrid's on the slab, corrected to the named method on a cluster that is cut from it, and so isn't independent of that hybrid's."], "members": [{"member": "Al", "r²SCAN+rVV10": -2.42, "HSE06-D3(BJ)": -2.26, "rev-vdW-DF2": -2.32, "RPBE": -1.85}, {"member": "Ga", "r²SCAN+rVV10": -1.59, "HSE06-D3(BJ)": -1.47, "rev-vdW-DF2": -1.48, "RPBE": -1.07}, {"member": "In", "r²SCAN+rVV10": -1.49, "HSE06-D3(BJ)": -1.33, "rev-vdW-DF2": -1.33, "RPBE": -1.02}], "agreement": {"margin": 0.03, "all methods but RPBE": {"on_each_member's_sign": {"agree": 3, "disagree": 0}, "on_each_pair's_order": {"agree": 3, "disagree": 0}}, "all methods": {"on_each_member's_sign": {"agree": 3, "disagree": 0}, "on_each_pair's_order": {"agree": 3, "disagree": 0}}, "HSE06-D3(BJ) against r²SCAN+rVV10": {"on_each_member's_sign": {"agree": 3, "disagree": 0}, "on_each_pair's_order": {"agree": 3, "disagree": 0}, "mean_difference": 0.147, "mean_absolute_difference_as_percent_of_the_mean_size": 8.0, "mean_absolute_difference_in_changes_between_members_as_percent_of_their_mean_size": 4.3}, "rev-vdW-DF2 against r²SCAN+rVV10": {"on_each_member's_sign": {"agree": 3, "disagree": 0}, "on_each_pair's_order": {"agree": 3, "disagree": 0}, "mean_difference": 0.123, "mean_absolute_difference_as_percent_of_the_mean_size": 6.7, "mean_absolute_difference_in_changes_between_members_as_percent_of_their_mean_size": 6.5}, "RPBE against r²SCAN+rVV10": {"on_each_member's_sign": {"agree": 3, "disagree": 0}, "on_each_pair's_order": {"agree": 3, "disagree": 0}, "mean_difference": 0.52, "mean_absolute_difference_as_percent_of_the_mean_size": 28.4, "mean_absolute_difference_in_changes_between_members_as_percent_of_their_mean_size": 10.8}}}]}